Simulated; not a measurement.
{"what": "The passage of one Al atom through monolayer 1T-SnS₂ with two S vacancies, one in each face and as close as they can be.", "series": ["Metals through monolayer 1T-SnS₂ with two S vacancies, one in each face and as close as they can be (the metal changes)", "Al through openings in monolayer 1T-SnS₂ (the opening changes)", "Al through sheets with two chalcogen vacancies, one in each face and as close as they can be (the sheet changes)"], "method": "Plane-wave PAW DFT in our DFT code, with a smooth cutoff about 330 eV, Gaussian smearing of 0.01 eV, a dipole correction and a search for lower electronic states at each minimum and top. Structures, and every value that names no other method, are from r²SCAN+rVV10 on Γ alone, at its own lattice constant. The values of HSE06+rVV10, rev-vdW-DF2, RPBE are single points at those structures, and not their own minima or saddles. HSE06's rVV10 has our DFT code's own fitted damping. RPBE has no dispersion. Each value under energies includes the change that r²SCAN+rVV10 gave on a Γ-centred 3×3 k-mesh. The periodic cell is neutral, with one guest, and the sheet free-standing, with no substrate, metal film or field. Energies are static, with no zero-point or thermal terms, and with collinear spin and no spin–orbit coupling.", "search": "The learned potential PET-MAD-S 1.6 proposed the structures: it dropped the atom on up to ten spots of each face (or of one, where they're alike) and put it at 16 random places in the sheet, all within 3.4 Å of the defect's middle, and relaxed 3 ways through, of which 2 had their minima relaxed in DFT. The minima and tops given here were then relaxed in r²SCAN+rVV10, with every atom free and the cell fixed, the tops by a climbing elastic band. The atom was also dropped into the widest channel, and straight over the potential's best landing, in r²SCAN+rVV10 itself. The path is the lowest over all those hops, which may be joined through copies by symmetry. Hops that looked far lower than the highest weren't climbed. No path was tried on which the atom stays behind in place of one of the sheet's, so a lower route may exist. The landings and the path were chosen on the coarser k-mesh. In choosing the deepest minimum, one more within 0.15 eV of the lowest was also compared on the finer one.", "lab_check": "The barriers are unchecked, as we found no measured one for a metal's passage through a known opening. Against related measurements, mostly on supported sheets or bulk crystals, r²SCAN+rVV10 missed two of our marks. Taking a top under the free atom's energy plus 0.3 eV as passable, it gave 4 of 5 reported outcomes (3 of them inferred with DFT's help), but not the only one that was blocked, Au at bilayer silica. For K on graphene it gave a binding 46% (0.46 eV) stronger, and a height just over 7% lower, than those on graphite, against marks of 25% and 7%. It met our marks on 6 bond lengths in graphene's holes (1.2% off on average; 4 are EXAFS fits of N-doped carbon powders) and on adatoms' sites and magnetism (5 of 6 right, but not Co's site).", "known_errors": "The search can miss a lower path or minimum. A second one, with other random starts and twice the effort, moved 5 of 58 random cases' barriers by over 0.1 eV: one down by 0.4 eV (53%), and four up by 8 to 14%. Another learned potential led DFT to a barrier over 0.1 eV lower in 2 of 27 (by 4 to 5%), and to such a deeper minimum in 1 of 28 (by 7% of its binding). Cells about twice as large moved 10 barriers by 0.05 eV on average (1.5% of their mean, but 45% of the smallest), and their binding energies by up to 7%, though the cases that depend most on the k-mesh weren't among them. In 4 cases VASP, on the same structures, differed by up to 0.02 eV in the barrier (at most 8%) and up to 0.13 eV in the binding energy (29% of that one).", "definitions": "A minimum counts if the guest has pulled none of the sheet's atoms from its place and lies within 4.2 Å of the defect's axis, or else only where no other was found. A landing is the lowest such one that an atom dropped from that side relaxed into, which can lie within the sheet, or at which the proposed paths stopped at over 2.0 Å from the middle on that side, if the way from there has the same top. A barrier is the path's top over that landing, so it leaves out the energy to get away again afterwards. The binding energy is the free atom's and the empty sheet's, less that of the deepest minimum that counts, which needn't lie on the path. A height is over the sheet's middle plane, as that lies about the atom. The solid metal is fcc Al. An atom is out of its place if it has lost over half of its bonds or, except at a landing, if the guest has taken its site. Such exchanges weren't searched for, and can lie much deeper.", "empty_sheet": {"cell": "Sn16S30", "unstrained_lattice_constant_A": 3.655, "faces_are_alike": true, "widest_straight_channel_radius_to_the_nuclei_A": 2.09, "cell_moment_muB": {"r²SCAN+rVV10": 0.0, "HSE06+rVV10": 0.0, "rev-vdW-DF2": 0.0, "RPBE": 0.0}, "highest_filled_and_lowest_empty_level_from_the_upper_vacuum_eV": {"r²SCAN+rVV10": [-6.17, -5.03], "HSE06+rVV10": [-6.42, -4.85]}, "about": "This is the lowest form that was found from starts near the plain cut. One whose atoms have hopped to other sites could be lower.", "largest_move_as_the_opening_relaxed_A": 0.64}, "free_atom_moment_muB": {"r²SCAN+rVV10": 1.0, "HSE06+rVV10": 1.0, "rev-vdW-DF2": 1.0, "RPBE": 1.0}, "outcome": "A trap lies on the path, out of which the atom has to climb about 1.7 eV in r²SCAN+rVV10, more than the barrier from above.", "energies": {"barrier_from_above_eV": {"r²SCAN+rVV10": 1.54, "HSE06+rVV10": 1.47, "rev-vdW-DF2": 1.51, "RPBE": 1.48}, "binding_energy_eV": {"r²SCAN+rVV10": 3.62, "HSE06+rVV10": 3.57, "rev-vdW-DF2": 3.28, "RPBE": 2.84}, "top_over_the_free_atom_eV": {"r²SCAN+rVV10": -1.92, "HSE06+rVV10": -1.88, "rev-vdW-DF2": -1.79, "RPBE": -1.41}, "top_over_the_deepest_minimum_eV": {"r²SCAN+rVV10": 1.7, "HSE06+rVV10": 1.69, "rev-vdW-DF2": 1.49, "RPBE": 1.44}, "deepest_minimum_over_the_solid_metal_eV": {"r²SCAN+rVV10": 0.11}, "top_over_the_solid_metal_eV": {"r²SCAN+rVV10": 1.81}}, "agreement": {"barrier_from_above": "The 4 functionals span 0.07 eV (5% of r²SCAN+rVV10's value), and agree on the sign.", "binding_energy": "The 4 functionals span 0.78 eV (22% of r²SCAN+rVV10's value), and agree on the sign.", "top_over_the_free_atom": "The 4 functionals span 0.51 eV (27% of r²SCAN+rVV10's value), and agree on the sign."}, "landing_from_above": {"height_A": 1.4, "nearest_neighbours_A": {"S": [2.18, 2.18], "Sn": [2.65, 2.77]}, "guest_hirshfeld_moment_muB": 0.03, "guest_bader_charge_e": 2.15, "sheet_bonds_opened": ["S–Sn from 2.44 to 3.52 Å", "S–Sn from 2.51 to 3.68 Å"], "largest_move_of_a_sheet_atom_A": 1.2, "cell_moment_muB": {"r²SCAN+rVV10": 1.0, "HSE06+rVV10": 1.0, "rev-vdW-DF2": 1.0, "RPBE": 1.0}, "about_the_moments": "On the finer k-mesh r²SCAN+rVV10 gives the cell 0.56 μB, so these moments, and the splitting of any levels, come partly from the coarser one.", "highest_filled_and_lowest_empty_level_from_the_upper_vacuum_eV": {"r²SCAN+rVV10": [-5.32, -5.19], "HSE06+rVV10": [-5.34, -5.04]}}, "deepest_minimum": {"height_A": 1.15, "nearest_neighbours_A": {"S": [2.22, 2.23], "Sn": [2.62, 2.75]}, "guest_hirshfeld_moment_muB": 0.01, "guest_bader_charge_e": 2.14, "sheet_bonds_opened": ["S–Sn from 2.44 to 3.49 Å", "S–Sn from 2.51 to 3.50 Å"], "sheet_bonds_made": ["S–Sn from 2.97 to 2.54 Å"], "largest_move_of_a_sheet_atom_A": 1.3, "cell_moment_muB": {"r²SCAN+rVV10": 1.0, "HSE06+rVV10": 1.0, "rev-vdW-DF2": 1.0, "RPBE": 1.0}, "highest_filled_and_lowest_empty_level_from_the_upper_vacuum_eV": {"r²SCAN+rVV10": [-5.74, -5.29], "HSE06+rVV10": [-5.92, -5.14]}}, "top_of_the_path": {"height_A": -0.22, "nearest_neighbours_A": {"S": [2.4], "Sn": [2.58, 2.66, 2.68]}, "guest_hirshfeld_moment_muB": 0.02, "guest_bader_charge_e": 1.88, "sheet_bonds_opened": ["S–Sn from 2.55 to 3.51 Å"], "largest_move_of_a_sheet_atom_A": 1.07, "cell_moment_muB": {"r²SCAN+rVV10": 1.0, "HSE06+rVV10": 1.0, "rev-vdW-DF2": 1.0, "RPBE": 1.0}, "about_the_moments": "On the finer k-mesh r²SCAN+rVV10 gives the cell 0.26 μB, so these moments, and the splitting of any levels, come partly from the coarser one.", "highest_filled_and_lowest_empty_level_from_the_upper_vacuum_eV": {"r²SCAN+rVV10": [-5.17, -5.08], "HSE06+rVV10": [-5.18, -4.92]}, "energy_of_bending_the_sheet_alone_eV": 3.07}, "lower_minimum_with_an_atom_of_the_sheet_out_of_its_place": {"under_the_deepest_that_counts_eV": 0.33, "height_A": 0.13, "from_the_axis_A": 2.15, "nearest_neighbours_A": {"S": [2.28, 2.29, 2.33], "Sn": [2.78]}, "sheet_bonds_opened": ["S–Sn from 2.63 to 4.60 Å", "S–Sn from 2.58 to 3.56 Å"]}, "path": {"about": "From above to below, in r²SCAN+rVV10, without the finer mesh. Energies count from the landing from above, and the images' include the smearing's entropy.", "steps": [{"minimum_eV": 0.0, "height_A": 1.4, "nearest_neighbours_A": {"S": [2.18, 2.18], "Sn": [2.65, 2.77]}}, {"hop": "climbed", "top_eV": 1.03, "images_height_A": [1.4, 1.31, 1.71, 1.99, 2.26, 2.28, 1.39, 0.49, 0.35], "images_eV": [0.0, 0.13, 0.72, 1.03, 0.96, 0.71, 0.04, -0.23, -0.31], "images_cell_moment_muB": [1.0, 1.0, 1.0, 1.0, 1.0, 1.0, 1.0, 1.0, 1.0]}, {"minimum_eV": -0.31, "height_A": 0.35, "nearest_neighbours_A": {"S": [2.26, 2.27, 2.34], "Sn": [2.66]}}, {"hop": "climbed", "top_eV": 1.43, "images_height_A": [0.35, 0.35, 0.88, 0.92, 0.62, -0.22, -0.79, -0.25, -0.35], "images_eV": [-0.31, 0.0, 0.59, 0.85, 0.76, 1.43, 0.55, -0.16, -0.31], "images_cell_moment_muB": [1.0, 1.0, 1.0, 1.0, 1.0, 1.0, 1.0, 1.0, 1.0], "its_dips_relaxed": [{"minimum_eV": -0.02, "height_A": 1.32, "nearest_neighbours_A": {"S": [2.19, 2.19], "Sn": [2.62, 2.75]}}]}, {"minimum_eV": -0.31, "height_A": -0.35, "nearest_neighbours_A": {"S": [2.26, 2.27, 2.34], "Sn": [2.66]}}, {"hop": "a copy of another by symmetry", "top_eV": 1.03, "images_height_A": [-0.35, -0.49, -1.39, -2.28, -2.26, -1.99, -1.71, -1.31, -1.4], "images_eV": [-0.31, -0.23, 0.04, 0.71, 0.96, 1.03, 0.72, 0.13, 0.0], "images_cell_moment_muB": [1.0, 1.0, 1.0, 1.0, 1.0, 1.0, 1.0, 1.0, 1.0]}, {"minimum_eV": 0.0, "height_A": -1.4, "nearest_neighbours_A": {"S": [2.18, 2.18], "Sn": [2.65, 2.77]}}], "crosses_this_far_from_the_axis_A": 0.4}, "structures": {"about": "Cartesian positions in Å, from r²SCAN+rVV10, of the guest and of 24 of the sheet's atoms about its way.", "cell": [[14.62, 0.0, 0.0], [-7.31, 12.662, 0.0], [0.0, 0.0, 17.0]], "empty": ["Sn -0.93 1.43 -0.62", "Sn -2.73 4.71 -0.12", "S -0.83 3.43 1.08", "S -2.94 2.68 -1.66", "Sn 2.73 -4.71 0.12", "Sn 0.93 -1.43 0.62", "S 2.94 -2.68 1.66", "S 0.83 -3.43 -1.08", "Sn 2.96 1.70 -0.58", "S 4.48 0.63 1.28", "S 2.75 -0.53 -1.54", "Sn 0.91 4.70 -0.26", "S 2.71 3.53 1.17", "S 1.10 2.77 -1.89", "Sn 4.54 -1.55 -0.04", "S -4.83 -2.78 1.72", "Sn -4.54 1.55 0.04", "S -2.75 0.53 1.54", "S -4.48 -0.63 -1.28", "S -4.50 3.69 1.45", "Sn -0.91 -4.70 0.26", "Sn -2.96 -1.70 0.58", "S -1.10 -2.77 1.89", "S -2.71 -3.53 -1.17"], "landing_from_above": ["Al -1.50 -1.08 1.53", "Sn -0.85 1.59 -0.29", "Sn -2.73 4.75 -0.01", "S -0.81 3.64 1.29", "S -2.80 2.67 -1.51", "Sn 2.73 -4.75 0.20", "Sn 1.03 -1.53 0.49", "S 2.90 -2.63 1.72", "S 0.80 -3.50 -1.05", "Sn 2.90 1.75 -0.44", "S 4.53 0.61 1.35", "S 2.57 -0.57 -1.34", "Sn 0.90 4.76 -0.20", "S 2.71 3.62 1.27", "S 1.03 2.78 -1.79", "Sn 4.58 -1.56 0.06", "S -4.52 -2.61 1.20", "Sn -4.51 1.57 0.09", "S -2.69 0.70 1.93", "S -4.68 -0.44 -1.68", "S -4.51 3.71 1.53", "Sn -0.95 -4.75 0.36", "Sn -2.90 -1.74 -0.61", "S -1.14 -3.08 2.33", "S -2.69 -3.96 -1.59"], "deepest_minimum": ["Al -1.36 -0.86 1.18", "Sn -0.81 1.68 -0.17", "Sn -2.74 4.76 0.05", "S -0.83 3.68 1.41", "S -2.80 2.63 -1.44", "Sn 2.75 -4.76 0.14", "Sn 1.11 -1.56 0.18", "S 2.87 -2.63 1.60", "S 0.85 -3.62 -1.25", "Sn 2.80 1.65 -0.14", "S 4.62 0.52 1.46", "S 2.75 -0.60 -1.49", "Sn 0.93 4.77 -0.08", "S 2.73 3.76 1.43", "S 0.97 2.77 -1.67", "Sn 4.61 -1.57 0.01", "S -4.49 -2.59 1.14", "Sn -4.51 1.55 0.13", "S -2.89 0.56 1.92", "S -4.74 -0.39 -1.70", "S -4.53 3.69 1.55", "Sn -0.93 -4.70 0.23", "Sn -2.94 -1.72 -0.71", "S -1.13 -2.90 2.05", "S -2.70 -3.95 -1.67"], "top_of_the_path": ["Al -0.40 -0.19 -0.14", "Sn -0.90 2.09 -1.25", "Sn -2.78 4.88 -0.24", "S -0.82 3.59 0.79", "S -3.03 2.93 -1.96", "Sn 2.70 -4.78 0.37", "Sn 0.72 -1.98 1.47", "S 3.00 -2.82 2.08", "S 0.82 -3.45 -0.66", "Sn 2.75 1.79 -0.77", "S 4.35 0.65 1.20", "S 1.77 -0.35 -1.15", "Sn 0.91 4.94 -0.46", "S 2.56 3.51 1.00", "S 1.07 3.12 -2.33", "Sn 4.66 -1.63 0.38", "S -4.49 -2.65 1.51", "Sn -4.38 1.52 -0.01", "S -2.41 0.66 1.37", "S -4.39 -0.60 -1.44", "S -4.39 3.67 1.36", "Sn -0.95 -4.94 0.45", "Sn -2.59 -1.71 0.12", "S -1.25 -3.23 2.27", "S -2.59 -3.88 -1.26"]}, "run_times": ["relaxation with r²SCAN+rVV10 in our DFT code (3 atoms): 7 s on 8 vCPUs (AMD EPYC).", "starting structures, relaxed by the learned potential PET-MAD-S 1.6 (46 atoms): 40 s on 4 vCPUs (AMD EPYC).", "r²SCAN+rVV10 relaxations in our DFT code, with searches for lower electronic states, 31 runs (46 to 47 atoms): 23 to 252 s each on 16 vCPUs (AMD EPYC, Intel Xeon).", "a search for resting places and paths, by the learned potential PET-MAD-S 1.6 (47 atoms): 638 s on 8 vCPUs (AMD EPYC).", "r²SCAN+rVV10 climbing elastic band in our DFT code, with a search for lower electronic states at its top, 6 runs (47 atoms): 444 to 1,043 s each on 16 vCPUs (AMD EPYC).", "single points in our DFT code, with searches for lower electronic states, by r²SCAN+rVV10, rev-vdW-DF2, RPBE, 6 runs (1 to 47 atoms): 78 to 237 s each on 16 vCPUs (AMD EPYC).", "HSE06+rVV10 single point in our DFT code, started from r²SCAN+rVV10's, with searches for lower electronic states, 4 runs (1 to 47 atoms): 21 to 27 s each on one H200.", "HSE06+rVV10 single point in our DFT code, started from r²SCAN+rVV10's, with searches for lower electronic states (47 atoms): 42 s on one H100.", "single points in our DFT code, with searches for lower electronic states, by r²SCAN+rVV10 (46 atoms): 311 s on 16 vCPUs (AMD EPYC).", "r²SCAN+rVV10 relaxation of the solid metal in our DFT code (1 atoms): 9 s on 8 vCPUs (AMD EPYC)."]}